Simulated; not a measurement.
{"series": "A molecule breaks one of a surface atom's bonds (the etchant: HF; the surface: Si(110), with one H on each top Si atom; the site: 1; the bond: to *Si (a back bond); the atom's end groups: H; the atom's bonds to the solid: 3)", "what_changes": "the proton's relay", "about": "These values are gathered from the members' own records, and the series may have further members that aren't given here. A pair of members is compared in the methods that have both. The methods disagree on it if two put it in opposite orders, each by more than any stated margin, and it's otherwise too close to tell if one is within that margin. Signs are counted likewise. A percentage is null where the mean size is within the margin. Agreement between methods doesn't show that they're right.", "quantities": [{"quantity": "the adsorption energy, in eV", "methods_and_checks": ["Plane-wave PAW DFT on slabs in VASP 6.6.1, with no zero-point terms. A learned potential proposed the structures, r²SCAN+rVV10 converged them, and any other method is a single point on those. Where 17 saddles from the same search were set against experiments, mostly for small molecules on silicon and metals, r²SCAN+rVV10's energy from the gas was off by 0.38 eV on average (70% of their mean size), and too low in 16. Against seven measured activation energies of eliminations from silanes, halodisilanes and germanes in the gas, r²SCAN+rVV10 with zero-point terms was off by 0.18 eV on average (8%), and missed our mark on the changes between like reactions (0.28 eV off, or about 100% of their mean size). On those molecules ωB97M-V (7%) and CCSD(T) (5%) met our marks. The highest step of one atom's removal didn't predict the measured activation energies of eight whole etches of Si and SiO₂, and missed our mark. Three of those, all by halogens or their atoms, had a stage for which no path to a stable product was found, and the other five were off by 0.8 eV on average (about 80%). These checks, and any counts of repeated searches, are from calculations in our DFT code, another code. The quickest 26 of 28 steps that were searched afresh in both codes had the same sort of outcome, though in one a search found only a part of the path. Their r²SCAN+rVV10 barriers and other energies differed by a mean 0.018 eV (under 2%), and by at most 0.05 eV but for two reaction energies (0.13 and 0.28 eV), whose searches probably found different products. The other 2 weren't compared. RPBE has no dispersion term, so can put a state that dispersion binds, as it does a large adsorbed molecule, far too high. The methods' agreement is therefore also counted without it. A value “on a cluster” is a hybrid's on the slab, corrected to the named method on a cluster that is cut from it, and so isn't independent of that hybrid's."], "members": [{"member": "H₂O", "note": "Its own record lists a doubt.", "r²SCAN+rVV10": -0.71, "CCSD(T) on a cluster": -0.58, "HSE06-D3(BJ)": -0.65, "rev-vdW-DF2": -0.66, "RPBE": -0.27, "ωB97M-V on a cluster": -0.65}, {"member": "none", "r²SCAN+rVV10": -0.14, "CCSD(T) on a cluster": -0.1, "HSE06-D3(BJ)": -0.12, "rev-vdW-DF2": -0.13, "RPBE": 0.0, "ωB97M-V on a cluster": -0.1}], "agreement": {"margin": 0.03, "all methods but CCSD(T) on a cluster and RPBE and ωB97M-V on a cluster": {"on_each_member's_sign": {"agree": 2, "disagree": 0}, "on_each_pair's_order": {"agree": 1, "disagree": 0}}, "all methods": {"on_each_member's_sign": {"agree": 1, "disagree": 0, "too_close_to_tell": 1}, "on_each_pair's_order": {"agree": 1, "disagree": 0}}, "HSE06-D3(BJ) against r²SCAN+rVV10": {"on_each_member's_sign": {"agree": 2, "disagree": 0}, "on_each_pair's_order": {"agree": 1, "disagree": 0}, "mean_difference": 0.04, "mean_absolute_difference_as_percent_of_the_mean_size": 9.4, "mean_absolute_difference_in_changes_between_members_as_percent_of_their_mean_size": 7.0}, "rev-vdW-DF2 against r²SCAN+rVV10": {"on_each_member's_sign": {"agree": 2, "disagree": 0}, "on_each_pair's_order": {"agree": 1, "disagree": 0}, "mean_difference": 0.03, "mean_absolute_difference_as_percent_of_the_mean_size": 7.1, "mean_absolute_difference_in_changes_between_members_as_percent_of_their_mean_size": 7.0}, "CCSD(T) on a cluster against r²SCAN+rVV10": {"on_each_member's_sign": {"agree": 2, "disagree": 0}, "on_each_pair's_order": {"agree": 1, "disagree": 0}, "mean_difference": 0.085, "mean_absolute_difference_as_percent_of_the_mean_size": 20.0, "mean_absolute_difference_in_changes_between_members_as_percent_of_their_mean_size": 15.8}, "RPBE against r²SCAN+rVV10": {"on_each_member's_sign": {"agree": 1, "disagree": 0, "too_close_to_tell": 1}, "on_each_pair's_order": {"agree": 1, "disagree": 0}, "mean_difference": 0.29, "mean_absolute_difference_as_percent_of_the_mean_size": 68.2, "mean_absolute_difference_in_changes_between_members_as_percent_of_their_mean_size": 52.6}, "ωB97M-V on a cluster against r²SCAN+rVV10": {"on_each_member's_sign": {"agree": 2, "disagree": 0}, "on_each_pair's_order": {"agree": 1, "disagree": 0}, "mean_difference": 0.05, "mean_absolute_difference_as_percent_of_the_mean_size": 11.8, "mean_absolute_difference_in_changes_between_members_as_percent_of_their_mean_size": 3.5}}}, {"quantity": "the reaction energy, in eV", "methods_and_checks": ["Plane-wave PAW DFT on slabs in VASP 6.6.1, with no zero-point terms. A learned potential proposed the structures, r²SCAN+rVV10 converged them, and any other method is a single point on those. Where 17 saddles from the same search were set against experiments, mostly for small molecules on silicon and metals, r²SCAN+rVV10's energy from the gas was off by 0.38 eV on average (70% of their mean size), and too low in 16. Against seven measured activation energies of eliminations from silanes, halodisilanes and germanes in the gas, r²SCAN+rVV10 with zero-point terms was off by 0.18 eV on average (8%), and missed our mark on the changes between like reactions (0.28 eV off, or about 100% of their mean size). On those molecules ωB97M-V (7%) and CCSD(T) (5%) met our marks. The highest step of one atom's removal didn't predict the measured activation energies of eight whole etches of Si and SiO₂, and missed our mark. Three of those, all by halogens or their atoms, had a stage for which no path to a stable product was found, and the other five were off by 0.8 eV on average (about 80%). These checks, and any counts of repeated searches, are from calculations in our DFT code, another code. The quickest 26 of 28 steps that were searched afresh in both codes had the same sort of outcome, though in one a search found only a part of the path. Their r²SCAN+rVV10 barriers and other energies differed by a mean 0.018 eV (under 2%), and by at most 0.05 eV but for two reaction energies (0.13 and 0.28 eV), whose searches probably found different products. The other 2 weren't compared. RPBE has no dispersion term, so can put a state that dispersion binds, as it does a large adsorbed molecule, far too high. The methods' agreement is therefore also counted without it. A value “on a cluster” is a hybrid's on the slab, corrected to the named method on a cluster that is cut from it, and so isn't independent of that hybrid's. A relay comes back unchanged, so it can't change this energy. Any differences here only show which forms of the surface and the product each case's search found."], "members": [{"member": "H₂O", "note": "Its own record lists a doubt. It's to the lowest product found. The path's own is -0.65 eV in r²SCAN+rVV10.", "r²SCAN+rVV10": -0.7, "HSE06-D3(BJ)": -0.5, "rev-vdW-DF2": -0.64, "RPBE": -0.41}, {"member": "none", "r²SCAN+rVV10": -0.65, "CCSD(T) on a cluster": -0.56, "HSE06-D3(BJ)": -0.42, "rev-vdW-DF2": -0.58, "RPBE": -0.34, "ωB97M-V on a cluster": -0.64}], "agreement": {"margin": 0.03, "all methods but RPBE and CCSD(T) on a cluster and ωB97M-V on a cluster": {"on_each_member's_sign": {"agree": 2, "disagree": 0}, "on_each_pair's_order": {"agree": 1, "disagree": 0}}, "all methods": {"on_each_member's_sign": {"agree": 2, "disagree": 0}, "on_each_pair's_order": {"agree": 1, "disagree": 0}}, "HSE06-D3(BJ) against r²SCAN+rVV10": {"on_each_member's_sign": {"agree": 2, "disagree": 0}, "on_each_pair's_order": {"agree": 1, "disagree": 0}, "mean_difference": 0.215, "mean_absolute_difference_as_percent_of_the_mean_size": 31.9, "mean_absolute_difference_in_changes_between_members_as_percent_of_their_mean_size": 60.0}, "rev-vdW-DF2 against r²SCAN+rVV10": {"on_each_member's_sign": {"agree": 2, "disagree": 0}, "on_each_pair's_order": {"agree": 1, "disagree": 0}, "mean_difference": 0.065, "mean_absolute_difference_as_percent_of_the_mean_size": 9.6, "mean_absolute_difference_in_changes_between_members_as_percent_of_their_mean_size": 20.0}, "RPBE against r²SCAN+rVV10": {"on_each_member's_sign": {"agree": 2, "disagree": 0}, "on_each_pair's_order": {"agree": 1, "disagree": 0}, "mean_difference": 0.3, "mean_absolute_difference_as_percent_of_the_mean_size": 44.4, "mean_absolute_difference_in_changes_between_members_as_percent_of_their_mean_size": 40.0}}}]}